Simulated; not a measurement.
{"step": "Rh(CH2CHCH2)3* → Rh(CH2CHCH2)2* + CH2CHCH2*", "covered_by": "CO*, 13 in the cell, or 7.3 a nm²", "face": "Rh(211)", "about": "Part of a network of reactions for the thermal atomic layer deposition of Rh on itself. The slab was cut from the crystal at rev-vdW-DF2's lattice (a = 3.811 Å), and is 8.4 Å thick, with its lowest 50% of atoms held. It has (111) terraces three atoms wide, between (100) steps. In rev-vdW-DF2's tests of this slab with Cl, CO and an adatom, a finer k-mesh than the energies' moved an energy of adsorption by up to 0.02 eV (1.3%), a wider cell (where the site was the same) by 0.006 eV (0.4%), and more held layers by 0.03 eV (1.7%), where the percentages are of those energies' mean size. The clean slab has no moment in rev-vdW-DF2, but r²SCAN+rVV10 has a magnetic state that is 2 meV an atom lower, which isn't used.", "method": "Plane-wave PAW DFT in our DFT code. rev-vdW-DF2 made the structures and vibrations, from starts that learned potentials proposed, and r²SCAN+rVV10, optB88-vdW and RPBE are single points on those structures. optB88-vdW is close kin to rev-vdW-DF2, so their agreement shows little. RPBE has no dispersion, so it binds large fragments too weakly, to the slab and to each other. A star marks what is adsorbed. Energies are electronic, with no zero-point energy unless they say so. PET-MAD ran with D3 dispersion. The slab is Rh120, with its lowest 60 atoms held, in a cell of 1.78 nm² by 25 Å, with a dipole correction. Its k-mesh is 2×2 shifted for structures and 2×2 shifted for energies, which are extrapolated from a Gaussian smearing of 0.2 eV. Each energy had a search for lower electronic states. rev-vdW-DF2's also tested for a magnet, and the other methods have spin only where it found one. In a bond or a structure the slab's atoms are marked (s) and the layer's (l), and z is from the slab's highest atom under the layer alone. Atoms count as bonded within 1.22 times the sum of their covalent radii plus 0.1 Å, and hollows of different stacking aren't told apart. Wavenumbers are with the slab held still, so by the reduced mass the stretch of a bond to one of its atoms is too low, by up to about half where that atom is much the lighter. The layer is held still too, so the stretch of a heavy atom's bond to one of its light atoms can be several times too low. The layer's copies are spectators, and whatever the equation names is added to them. Every structure has that same count, which stay whole on the slab but are arranged anew, and its energy is taken against the layer alone, as its own search arranged it, which needn't be the lowest way. What is added can squeeze the spectators into the rest of a small cell, which can cost more than on a wide face at this coverage. Only a metal atom that is added, bare or in a complex, may bond to spectators, and not if one of its ligands is their like. Any other bond to one counts as another species, and so as another step. Whether such a layer would form, or last at a process's temperature, isn't tested here. Each reactant and product is at its lowest found, in a cell of its own with the whole layer. But Rh(CH2CHCH2)3* was sought by landing the free molecule, so a lower form may lie behind a barrier. A path may pass through such a form, and the values still count from the given one.", "the_layer_alone_in_rev-vdW-DF2": {"copies_by_their_bonds": {"C to 2 Rh": 9, "C to 3 Rh": 4}}, "search": "The learned potential PET-MAD began 32 scans, tried tops in 80 further arrangements of the spectators, and refined the lowest. DFT tried 2 of its lowest paths, and a lower one may exist. Moves between sites, of the spectators too, are taken to be faster than the step.", "known_errors": ["Against 15 barriers of small molecules on Ru, Rh, Ir and NiAl, derived from measurements (three are those of functionals that match molecular beams, one of them RPBE), the mean absolute error was 0.41 eV (46% of the mean size) in rev-vdW-DF2, 0.50 (55%) in r²SCAN+rVV10, 0.35 (39%) in optB88-vdW and 0.16 (18%) in RPBE. On average rev-vdW-DF2 put the 7 from the gas 0.56 eV (77%) too low, the 5 splittings on the surface 0.29 eV (31%) too low and the 3 recombinations 0.28 eV (22%) too high. In rev-vdW-DF2, 29 differences between them of over 0.2 eV (0.87 on average) were 58% off, and 86% had the right sign. So rev-vdW-DF2 missed our pass mark (0.2 eV and 25%, with differences under 50% off and 85% right in sign). RPBE met it. Trends between faces are barely tested. No measured case had a halogen, a precursor or a large ligand, or was on Mo or a silicide.", "In all 26 whole reactions that were checked against tabulated enthalpies (of metal halides, carbonyls and RuO₄), all four methods put the way from the gaseous precursor to the film too far uphill, by a mean 1.6 to 1.9 eV a molecule (47% to 57% of the mean size). Their spread doesn't show this error, and how it's shared among the steps is unknown.", "That check is of clean faces. Among spectators only two values were checked, water's binding among O on Ru and CO's barrier to burning among O on Rh (with 0.44 of a layer, against the measured 0.5), and the mean absolute error was 0.18 eV (20% of the mean size) in rev-vdW-DF2, 0.33 (37%) in r²SCAN+rVV10, 0.18 (21%) in optB88-vdW and 0.27 (30%) in RPBE. These are too few for a pass.", "A lower arrangement may exist. A fragment that is no step's reactant has seldom had such a start.", "Of 161 random states and tops on covered faces, a search twice as long from another seed found one lower by over 0.1 eV for 29 (18%), by 1.12 eV at most, and only a higher one for 25. It found one for 1 of the 2 that had none.", "In 14 random cases with no spin in the narrower cells, VASP's r²SCAN+rVV10 gave the saddles' heights over their two ends within 0.008 eV of this program's on average (1.0% of their mean size), and 0.04 eV at worst."], "outcome": "The top is a saddle that was converged on DFT's forces, with a negative curvature along its mode. DFT relaxations from its two sides gave the structures before and after it. Those could stop at 0.05 eV/Å, so either may be a shelf and no true minimum.", "top_above_the_reactants_eV": {"covered": {"rev-vdW-DF2": 0.01, "r²SCAN+rVV10": 0.0, "optB88-vdW": 0.02, "RPBE": 0.06, "range": "0.06 eV, of values near zero (0.02 eV without RPBE)"}}, "top_above_the_free_molecule_eV": {"covered": {"rev-vdW-DF2": -2.51, "r²SCAN+rVV10": -3.25, "optB88-vdW": -2.48, "RPBE": 1.73, "range": "4.98 eV, 200% of their mean size (0.77 eV without RPBE)", "signs": "differ, but only by RPBE's"}, "clean": {"rev-vdW-DF2": -4.11, "r²SCAN+rVV10": -4.77, "optB88-vdW": -3.97, "RPBE": -1.38}}, "rates": {"about": "By transition-state theory, at kT/h over the highest in free energy of the top and the two sides, with no tunnelling, diffusion or count of equivalent paths. Where two fragments meet, a constant is per site, and is to be multiplied by both coverages. The adsorbate's atoms vibrate harmonically on a rigid slab, with imaginary modes and those under 50 cm⁻¹ raised to that, which understates the entropy of what is loosely bound. They leave out the layer's own vibrations and the entropy of its arrangements. The products apart have no energy here, so no rise to them is counted.", "°C": [200, 300, 400], "forward": {"rev-vdW-DF2_zero_point_change_to_the_top_eV": -0.02, "rev-vdW-DF2_prefactor_over_the_top_at_300_°C_per_s": "2.5e+12", "log10_rate_constant_per_s": {"rev-vdW-DF2": [12.5, 12.5, 12.5], "r²SCAN+rVV10": [12.5, 12.5, 12.5], "optB88-vdW": [12.3, 12.4, 12.4], "RPBE": [11.9, 12.0, 12.1], "range": [0.6, 0.5, 0.4], "range_without_RPBE": [0.2, 0.1, 0.1]}}, "from_the_gas": {"about": "Of an ideal gas that is trapped at every collision, and then either leaves or takes this step, on 15 sites a nm². It assumes a free way to where the path begins, which may be a ready hole in the layer, so the real chance may be orders of magnitude lower.", "collisions_per_site_and_s_at_10_Pa": [5400.0, 4900.0, 4500.0], "log10_chance_per_collision_if_the_way_in_is_free": {"rev-vdW-DF2": [0.0, 0.0, 0.0], "r²SCAN+rVV10": [0.0, 0.0, 0.0], "optB88-vdW": [0.0, 0.0, 0.0], "RPBE": [-26.1, -22.7, -20.3], "range": [26.1, 22.7, 20.3], "range_without_RPBE": [0.0, 0.0, 0.0]}}}, "in_rev-vdW-DF2": {"apart": {"Rh(CH2CHCH2)3*": "Rh to 5 Rh; C to 1 Rh (×5)"}, "along_the_path": {"before": {"eV_against_the_top_on_the_structures_mesh": -0.01, "parting_Rh1–C15_Å": 2.3, "bonded": "Rh to 5 Rh; C to 1 Rh (×5)"}, "top": {"eV_against_the_top_on_the_structures_mesh": 0.0, "parting_Rh1–C15_Å": 2.39, "bonded": "Rh to 5 Rh; C to 1 Rh (×4); C to 2 Rh"}, "after": {"eV_against_the_top_on_the_structures_mesh": -0.58, "parting_Rh1–C15_Å": 3.3, "bonded": "Rh to 5 Rh; C to 1 Rh (×6)"}}, "at_the_top": {"bonds_to_the_slab_Å": {"Rh1–Rh(s)": [2.68, 2.72, 2.76, 2.85, 2.86], "C5–Rh(s)": [2.23], "C7–Rh(s)": [2.23], "C10–Rh(s)": [2.32, 2.51], "C13–Rh(s)": [2.11], "C23–Rh(s)": [2.11]}, "own_bonds_Å": {"Rh1–C2": 2.1, "C2–C5": 1.47, "C5–C7": 1.41, "C10–C13": 1.43, "Rh1–C15": 2.39, "C13–C15": 1.45, "Rh1–C18": 2.16, "Rh1–C21": 2.28, "C18–C21": 1.4, "C21–C23": 1.46}, "bader_charge_e": 0.27, "bader_charges_e": {"Rh1": 0.27, "C2": -0.08, "C5": -0.06, "C7": -0.11, "C10": -0.16, "C13": -0.07, "C15": -0.11, "C18": -0.06, "C21": -0.05, "C23": -0.1}, "work_function_eV": {"the_layer_alone": 6.81, "with_it": 6.07}, "wavenumbers_cm-1": "52i 80 112 126 139 146 167 174 188 225 227 255 277 286 289 292 327 359 370 406 451 491 524 556 636 647 687 726 736 785 872 880 891 918 944 950 959 968 982 991 997 1019 1029 1033 1065 1165 1169 1185 1214 1216 1228 1344 1350 1359 1394 1402 1426 1433 1448 1473 2941 2956 2989 3014 3016 3021 3028 3030 3030 3050 3101 3110 3123 3130 3154", "to_the_nearest_spectators_Å": ["H16–O(l) 2.21", "H9–O(l) 2.33", "H8–C(l) 2.37"], "structure_Å": "Rh1 0.00 0.00 0.88; C2 1.31 -1.25 1.95; H3 2.25 -0.74 2.15; H4 0.80 -1.43 2.91; C5 1.50 -2.54 1.27; H6 0.59 -3.10 1.03; C7 2.67 -3.30 1.42; H8 3.46 -2.90 2.06; H9 2.58 -4.39 1.44; C10 -2.06 -3.21 1.85; H11 -2.80 -4.02 1.94; H12 -1.12 -3.40 2.36; C13 -2.56 -1.87 1.90; H14 -3.64 -1.69 1.87; C15 -1.69 -0.81 2.37; H16 -2.22 0.08 2.70; H17 -0.95 -1.16 3.09; C18 0.00 1.23 2.66; H19 -0.94 1.78 2.75; H20 0.27 0.63 3.53; C21 1.03 1.78 1.87; H22 2.05 1.48 2.10; C23 0.85 3.05 1.17; H24 1.46 3.83 1.64; H25 -0.20 3.37 1.13; Rh(s) 0.31 -1.47 -1.54; Rh(s) -0.22 1.17 -1.56; Rh(s) 2.14 0.26 -0.83; Rh(s) -1.84 -1.95 -0.08; Rh(s) -2.37 0.73 -0.12; Rh(s) 2.65 -2.44 -0.64; Rh(s) -1.27 -4.58 -0.10; Rh(s) 1.60 2.91 -0.79; O(l) -3.55 1.82 2.38; O(l) 2.34 -6.71 1.40; C(l) 5.46 -1.82 1.37"}}, "notes": ["Rh(CH2CHCH2)3* is bound differently on the clean face (Rh to 5 Rh; C to 1 Rh (×3); C to 2 Rh (×3); H to 1 Rh (×2)), so the two faces' values are of unlike states.", "On the clean face, the reactants are still whole on both sides of the saddle, so it only changes how they're bound.", "The two faces' tops are bound in unlike ways, so their difference includes a change of path.", "In RPBE the reactant lies above the free molecule at this structure, so barriers and rates from that state mean little there."], "doubts": ["The barrier to getting through the layer from the gas has no estimate here, and may be what limits this step.", "Some of these results are doubtful; see the notes after them."], "notes_on_the_results": {"doubts": ["In rev-vdW-DF2 1 of 6 starts of Rh(CH2CHCH2)3* didn't stay as they were. The lowest of those became Rh(CH2CHCH2)2* + CH2CHCH2*, 0.32 eV below the given state, which may be short-lived.", "In rev-vdW-DF2 2 of 4 starts of Rh(CH2CHCH2)3* on the clean face didn't stay as they were. The lowest of those became Rh(CH2CHCH2)2* + CH2CHCH2*, 0.73 eV below the given state, which may be short-lived.", "On PET-MAD 13 of 112 starts of Rh(CH2CHCH2)3* on the clean face broke up, so it may split as it lands. Its state is only the lowest that stayed whole."]}, "run_times": ["a search for a fragment's layers with the learned potential PET-MAD (192 atoms): 8,826 s on 16 vCPUs (AMD EPYC).", "anneals by molecular dynamics, and relaxations with a learned potential, and not DFT (146 atoms): 90 s on one shared H100.", "relaxations with a learned potential, and not DFT (146 atoms): 2 s on one shared H100.", "rev-vdW-DF2 relaxation of a slab in our DFT code, 4 runs (146 atoms): 480 to 1,630 s each on 16 vCPUs (AMD EPYC, Intel Xeon).", "rev-vdW-DF2 single point on a slab in our DFT code, with a search for lower electronic states, 3 runs (146 to 171 atoms): 99 to 744 s each on 16 vCPUs (AMD EPYC, Intel Xeon).", "a search for a fragment's poses with the learned potential PET-MAD (145 atoms): 4,305 s on 16 vCPUs (Intel Xeon).", "a search for a step's saddles with the learned potential PET-MAD, 2 runs (145 to 171 atoms): 4,449 to 7,108 s each on 16 vCPUs (Intel Xeon).", "a search for a fragment's poses among spectators with the learned potential PET-MAD (171 atoms): 2,146 s on 16 vCPUs (Intel Xeon).", "rev-vdW-DF2 search for a saddle and its ends in our DFT code, with the learned potential PET-MAD choosing the steps (171 atoms): 2,999 s on 16 vCPUs (Intel Xeon).", "r²SCAN+rVV10 single point on a slab in our DFT code, with a search for lower electronic states, 2 runs (146 to 171 atoms): 263 to 973 s each on 16 vCPUs (AMD EPYC, Intel Xeon).", "optB88-vdW single point on a slab in our DFT code, with a search for lower electronic states, 2 runs (146 to 171 atoms): 254 to 268 s each on 16 vCPUs (Intel Xeon).", "RPBE single point on a slab in our DFT code, with a search for lower electronic states, 2 runs (146 to 171 atoms): 132 to 210 s each on 16 vCPUs (AMD EPYC, Intel Xeon).", "rev-vdW-DF2 force constants of an adsorbate by finite differences in our DFT code, 5 runs (171 atoms): 1,659 to 2,701 s each on 16 vCPUs (AMD EPYC, Intel Xeon)."]}